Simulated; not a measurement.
{"formula": "Sr3CoNbO7", "space_group": "Cm", "property": "effective masses", "method": {"name": "r²SCAN+U without spin–orbit coupling or phonons, as the bare bands' conductivity masses, averaged over each edge's carriers at 300 K", "program": "The DFT code and BoltzTraP2 26.3.1", "known_error": "We have no test on magnets, whose masses depend strongly on the functional and the U."}, "notes": ["A carrier's mass is the harmonic mean over directions.", "The distance to the next band is the least at one k-point, among the states within 0.1 eV of the edge.", "The moments are held in their order, which a real crystal may have lost at 300 K. Another order, even of nearly the same energy, can halve or double a heavy mass.", "Values are capped at 50 mₑ. A heavier mass is only rough, and the interpolation's noise can make it far too light.", "These masses can depend strongly on the U, and with the same U two codes differed by a quarter in one of our tests. Real carriers in such a crystal may hop as small polarons, which are left out.", "The remaining notes are on the crystal's structure and ground state.", "In our tests on oxides, the gap in r²SCAN with a U missed measured ones by 0.5 eV on average, and was about as often too wide as too narrow.", "r²SCAN+U can choose the wrong magnetic order, or give one to a crystal that really has none."], "caution": "Some of these results are doubtful; see the notes after them.", "values": {"electron_mass_mₑ": 0.47, "electron_masses_by_direction_mₑ": {"along c": 0.31, "along b": 0.32, "normal to the bc plane": "over 50"}, "electron_density_of_states_mass_mₑ": 1.2, "effective_density_of_conduction_states_at_300_K_per_cm3": 3.2e+19, "distance_to_the_next_conduction_band_of_its_spin_eV": 0.92, "hole_mass_mₑ": 1.0, "hole_masses_by_direction_mₑ": {"along b": 0.52, "along c": 1.1, "normal to the bc plane": "over 50"}, "hole_density_of_states_mass_mₑ": 3.0, "effective_density_of_valence_states_at_300_K_per_cm3": 1.3e+20, "distance_to_the_next_valence_band_of_its_spin_eV": 0.52}, "structure": {"cell": {"a": 21.385, "b": 3.964, "c": 3.911, "beta": 100.23}, "sites": [["Sr", "2a", 0, 0, 0], ["Sr", "2a", 0.1629, 0, 0.1705], ["Sr", "2a", 0.3724, 0, 0.3695], ["Co", "2a", 0.5757, 0, 0.5832], ["Nb", "2a", 0.7781, 0, 0.7784], ["O", "2a", 0.0841, 0, 0.5915], ["O", "2a", 0.2827, 0, 0.7807], ["O", "2a", 0.4837, 0, 0.467], ["O", "2a", 0.5863, 0, 0.0861], ["O", "2a", 0.6885, 0, 0.6875], ["O", "2a", 0.7834, 0, 0.2818], ["O", "2a", 0.876, 0, 0.8702]], "relaxed_in": "r²SCAN+U (U = 2.3 eV on Co)", "starting_structure": "a calculated one from the Materials Project"}, "ground_state": {"method": "r²SCAN+U", "program": "dft", "energy_above_hull_meV_per_atom": 48, "magnetic_order": "antiferromagnetic", "kind_of_order_is_decided_in_this_method": false}, "notes_on_the_results": {"notes": ["Electrons: 0.31 mₑ along c, 0.32 along b and over 100000 normal to the bc plane, with a harmonic mean of 0.47. Their density-of-states mass, with all bands and valleys, is 1.16 mₑ. At the edge's own wavevector, the next band of its spin lies 1.04 eV higher. Among the states within 0.1 eV of the edge, that vertical distance falls to about 0.92 eV.", "Holes: 0.52 mₑ along b, 1.07 along c and 640 normal to the bc plane, with a harmonic mean of 1.05. Their density-of-states mass, with all bands and valleys, is 3.03 mₑ. At the edge's own wavevector, the next band of its spin lies 0.62 eV lower. Among the states within 0.1 eV of the edge, that vertical distance falls to about 0.52 eV.", "The gap of these bands, 0.47 eV, is well under HSE06's, 1.40, but HSE06 can overstate the gaps of such compounds, so either may be the nearer.", "The real crystal may be a metal, without these band edges.", "The magnetic cell is twice as large as the crystal's primitive cell. That folds the bands, so the next band can be the same one, brought from another wavevector.", "The remaining notes are on the crystal's structure and ground state.", "Another structure of this formula, one from the Materials Project in space group Aea2, lies 16 meV per atom below the crystal."]}, "run_times": {"this_property": ["r²SCAN+U single point with band energies, 6 runs (24 atoms, 140 k-points, spin-polarised): from 1.7 min (bands at 85 k-points) to 4.9 min (bands at 320 k-points) on 16 vCPUs, summing to 16 min.", "BoltzTraP2, band interpolation and Boltzmann transport (24 atoms, 4 bands, 609 irreducible k-points): 5 s on 4 vCPUs (Intel Xeon).", "Together these used 4.4 vCPU-hours."]}}